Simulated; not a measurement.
{"formula": "LiPaUSe4", "space_group": "Imma", "property": "magnetic ordering temperature, exchange couplings and magnons", "method": {"name": "r²SCAN linear response, with a classical Monte Carlo", "program": "The DFT code and UppASD 6.0.2", "known_error": "Our tests had too few crystals with such spins to give its error."}, "notes": ["These values belong to the calculated collinear order, which may well not be the real one, and another order would have others.", "Because of the f moments of Pa and U, none of the figures below is given as a value.", "The spins are turned slightly, with all the electrons free to relax, and the energy is mapped on E = −Σ J e·e over pairs of unit vectors, so a positive J favours parallel spins.", "The response is on a k-mesh of 32 points, with 292 empty bands and a smearing of 0.05 eV.", "The Curie–Weiss temperature is much rougher than an ordering temperature, and can have the wrong sign where couplings compete.", "The remaining notes are on the crystal's structure and ground state.", "Few compounds of Pa have been made, so a missing competing phase is likelier than usual.", "A partly filled 5f shell has several states in r²SCAN, and a calculation can end in one that is up to 0.1 eV per atom above the lowest, with another gap and another ranking of the magnetic orders.", "The ground state's moments on protactinium and uranium are the spins alone, without the orbital moments that spin–orbit coupling brings. The real moments on protactinium and uranium, and their order, may be quite different, or they may vanish.", "r²SCAN puts the filled 5f levels of protactinium and uranium too high and the empty ones too low, so the real gap may be much wider than r²SCAN's.", "With spin–orbit coupling a gap in r²SCAN+rVV10 is usually too narrow, so it needn't be nearer the real one than the gap without.", "r²SCAN+rVV10 can choose the wrong magnetic order, or give one to a crystal that really has none."], "caution": "Some of these results are doubtful; see the notes after them.", "values": {"neel_temperature_K": null}, "structure": {"cell": {"a": 8.341, "b": 8.397, "c": 11.805}, "sites": [["Li", "4e", 0, 0.25, 0.6308], ["Pa", "4a", 0, 0, 0], ["U", "4c", 0.25, 0.25, 0.25], ["Se", "8h", 0, 0.0061, 0.2418], ["Se", "8i", 0.2378, 0.25, 0.0009]], "relaxed_in": "r²SCAN+rVV10", "starting_structure": "a calculated one from the Alexandria database"}, "ground_state": {"method": "r²SCAN+rVV10", "program": "dft", "energy_above_hull_meV_per_atom": 66, "magnetic_order": "antiferromagnetic", "kind_of_order_is_decided_in_this_method": false}, "notes_on_the_results": {"notes": ["In this calculation it is a metal, although the ground state has a gap, so what follows are a metal's couplings and may be far from the insulator's. Its spins are Pa 1.10 and U 2.86 μB, with what they induce around them. Spin–orbit coupling is left out, and the functional describes the f moments of Pa and U badly, so what follows may be far from the truth.", "The chief couplings in meV, each with the first atom's number of such neighbours and how their spins lie: U–U +6.6 (2 at 4.17 Å, half opposed); Pa–U +17.3 (2 at 4.18 Å, parallel), +8.6 (2 at 4.18 Å, half opposed), −1.9 (1 at 7.26 Å, parallel), −1.2 (1 at 7.26 Å, opposed), −0.4 (2 at 7.26 Å, opposed); Pa–Pa +47.1 (1 at 4.20 Å, parallel), +20.9 (1 at 4.20 Å, opposed), −0.2 to +3.1 (8 at 8.36 Å, half opposed).", "All of one atom's couplings add up to: Pa +69.9, U +35.7 meV. In such a sum each counts as positive where it favours this order. The model fades them out between 7 and 14 Å, and each sum is of the faded ones, though the chief couplings are given whole. Pairs that the crystal's symmetry relates have different couplings in this order, which no Heisenberg model on a rigid lattice would give. The couplings are therefore averaged, and then add up to: Pa +30.4, U +26.9 meV. In the model, parallel spins lie 33 meV per spin below this order, with the structure held.", "Cooled in UppASD, the model ends in another collinear order, 33 meV per spin below this order. That gain is 69.5% of the cooled state's energy. In that state the Pa–U pairs at 4.18 Å that are opposed in this order have a mean cosine of +1.00, and the Pa–Pa pairs at 4.20 Å that are opposed in this order have a mean cosine of +1.00. That is for the averaged couplings. With those that were calculated, a small turn lowers this order's energy markedly, so a canted state or another order may lie lower.", "In a classical Monte Carlo (UppASD) the cooled state orders at 239 K, against 396 K in mean field. That state isn't the collinear order that was calculated. Couplings from small turns may not hold so far from the calculated order, so they suggest only that turning some spins would lower it. Pairs with the small moments of Pa carry 92% of the couplings. Such moments change their size as they turn, which the model leaves out, so the temperatures are rough. The Curie–Weiss temperature is +215 K.", "The remaining notes are on the crystal's structure and ground state.", "The magnetic order is undecided, since a last start reached a state below the one that is given, and no other orders were tried there.", "Relaxed from the opposed order's symmetrised structure, with the net moment held at 8 μB in the primitive cell, the crystal reaches a state with parallel spins that lies 13.3 meV per Pa or U atom below the state that is given."]}, "run_times": {"this_property": ["r²SCAN single point (28 atoms, 24 k-points, spin-polarised, light settings): 33 s on 16 vCPUs (Intel Xeon).", "r²SCAN single point with exchange couplings (28 atoms, 32 k-points, spin-polarised): 33 min on 32 vCPUs (Intel Xeon).", "UppASD, classical Heisenberg Monte Carlo temperature scan with the model's ground state (8 spins and 408 couplings per cell, supercells of some thousands of spins): 30 s on 16 vCPUs (AMD EPYC).", "Together these used 18 vCPU-hours."]}}